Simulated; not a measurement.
{"formula": "BaSrCaSeO6", "space_group": "F-43m", "property": "Raman spectrum", "method": {"name": "harmonic modes at Γ, from force constants, Born charges and Raman tensors by perturbation theory in r²SCAN, with Placzek's formula for a powder's areas at 532 nm and 300 K, off resonance", "program": "The DFT code, with our own scripts for the modes, their symmetries and their areas", "known_error": "In our tests on 40 insulators, half of 110 measured Raman lines were met within 1.4%, and nine in ten within 7%; the line of largest area was the one that is measured strongest in 8 of 10 crystals (whose spectra we took from memory), and no efficiency was set against a measured one."}, "notes": ["Strongest means of largest area. Widths aren't calculated, and a narrow line may stand taller.", "Only a few kinds of bond are examined in naming a mode's motion, so it may also stretch others.", "Polar modes are given at their transverse frequencies, with only the Raman area that is scattered within about 15 cm⁻¹ of those. Their longitudinal and oblique waves scatter at other frequencies, and are left out of the lines, the total and the shares.", "Stability away from Γ wasn't calculated.", "The remaining notes are on the crystal's structure and ground state.", "The gap in r²SCAN is typically 20 to 30% too narrow, by our tests."], "caution": "The crystal's structure or ground state is in some doubt; see the notes after the results.", "structure": {"cell": {"a": 8.111}, "sites": [["Ba", "4a", 0, 0, 0], ["Sr", "4b", 0.5, 0.5, 0.5], ["Ca", "4c", 0.25, 0.25, 0.25], ["Se", "4d", 0.75, 0.75, 0.75], ["O", "24g", 0.5273, 0.25, 0.25]], "relaxed_in": "r²SCAN", "starting_structure": "a calculated one from the Materials Project"}, "values": {"lines_allowed_by_symmetry": 8, "strongest_line_cm-1": 745, "strongest_line_percent_of_area": 50, "strongest_line_efficiency_1e-9_per_cm_per_sr": 160, "total_efficiency_1e-9_per_cm_per_sr": 310, "lines": [{"frequency_cm-1": 100, "symmetry": "T2", "area_percent_of_strongest": 22, "kinetic_energy_and_motion": "Sr 78%"}, {"frequency_cm-1": 142, "symmetry": "T2", "area_percent_of_strongest": 6, "kinetic_energy_and_motion": "Ba 63%, O 18%"}, {"frequency_cm-1": 277, "symmetry": "T2", "area_percent_of_strongest": "<1", "kinetic_energy_and_motion": "Ca 81%, O 17%"}, {"frequency_cm-1": 450, "symmetry": "T2", "area_percent_of_strongest": 2, "kinetic_energy_and_motion": "Se 50%, O 47%; bends SeO₆ groups"}, {"frequency_cm-1": 464, "symmetry": "T2", "area_percent_of_strongest": 16, "kinetic_energy_and_motion": "O 91%; bends SeO₆ groups"}, {"frequency_cm-1": 553, "symmetry": "E", "area_percent_of_strongest": 54, "kinetic_energy_and_motion": "O 100%; stretches Se–O antisymmetrically"}, {"frequency_cm-1": 623, "symmetry": "T2", "area_percent_of_strongest": "<1", "kinetic_energy_and_motion": "O 95%; stretches Se–O antisymmetrically"}, {"frequency_cm-1": 745, "symmetry": "A1", "area_percent_of_strongest": 100, "kinetic_energy_and_motion": "O 100%; stretches Se–O symmetrically"}], "optical_modes_by_where_symmetry_allows_them": {"Raman": "A1 + E", "Raman and infrared": "6T2", "neither Raman nor infrared": "2T1"}, "mean_electronic_permittivity": 3.73}, "ground_state": {"method": "r²SCAN", "program": "dft", "energy_above_hull_meV_per_atom": 10, "magnetic_order": "none"}, "notes_on_the_results": {"notes": ["In the vibration at 745 cm⁻¹, with the largest move of an atom taken as 0.1 Å, the first-order changes of length include +0.10 Å for Se–O (1.81 Å long) and −0.10 Å for Ca–O (2.25 Å long).", "The remaining notes are on the crystal's structure and ground state.", "Learned potentials relaxed some other structures of this formula and put them higher, and DFT didn't calculate them, so one may still be lower."]}, "run_times": {"this_property": ["r²SCAN DFPT Γ-point phonons, permittivity and Born charges with their ground state (10 atoms, 4×4×4 k-mesh, further k-points of its own for the field's response): 39 s on 4 vCPUs (AMD EPYC).", "r²SCAN DFPT Raman tensors and χ⁽²⁾ with their ground state (10 atoms, 3×3×3 k-mesh, 4×4×4 k-mesh for the density and further k-points of its own for the field's response): 21 s on 16 vCPUs (AMD EPYC).", "Together these used 8.2 vCPU-minutes."]}}